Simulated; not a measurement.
{"formula": "KGdGeSe4", "space_group": "P2_1", "property": "altermagnetism and spin splitting", "method": {"name": "r²SCAN+rVV10", "program": "dft", "known_error": "Its classing of a given order agreed with a second analysis for all 137 antiferromagnets in our tests, and r²SCAN overstated the largest splitting by 40% in the one metal that we set against photoemission (Yang et al., arXiv:2405.12575)."}, "notes": ["These values belong to the calculated collinear order, which may well not be the real one, and another order would have others.", "The remaining notes are on the crystal's structure and ground state.", "The gap in r²SCAN+rVV10 is typically 20 to 30% too narrow, by our tests.", "r²SCAN+rVV10 can choose the wrong magnetic order, or give one to a crystal that really has none."], "caution": "Some of these results are doubtful; see the notes after them.", "values": {"is_altermagnet": true, "largest_spin_moment_within_a_sphere_μB": 7.0, "wave_type": "d", "mean_splitting_in_the_top_1_eV_of_filled_states_eV": 0.009, "mean_splitting_in_the_bottom_1_eV_of_empty_states_eV": 0.006, "largest_splitting_in_those_filled_states_eV": 0.047, "is_clearly_below_other_sorts_of_order": false, "best_other_order_less_best_altermagnet_meV_per_magnetic_atom": 0.0}, "structure": {"cell": {"a": 6.752, "b": 6.983, "c": 8.825, "beta": 107.96}, "sites": [["K", "2a", 0.2509, 0, 0.4398], ["Gd", "2a", 0.2685, 0.994, 0.9465], ["Ge", "2a", 0.2802, 0.529, 0.1784], ["Se", "2a", 0.0658, 0.5943, 0.9183], ["Se", "2a", 0.0787, 0.533, 0.349], ["Se", "2a", 0.4638, 0.2709, 0.7723], ["Se", "2a", 0.4904, 0.2536, 0.2118]], "relaxed_in": "r²SCAN+rVV10", "starting_structure": "a calculated one from the Open Quantum Materials Database"}, "ground_state": {"method": "r²SCAN+rVV10", "program": "dft", "energy_above_hull_meV_per_atom": 0, "magnetic_order": "antiferromagnetic", "kind_of_order_is_decided_in_this_method": false}, "notes_on_the_results": {"notes": ["In the calculated order, spins are opposed in all of the Gd–Gd pairs at 4.59 Å and in all at 5.32 Å. The real crystal's pattern can be another.", "It is an altermagnet, of d-wave type. No translation or inversion takes one spin's atoms to the other's, but a twofold screw rotation does. So the two spins' bands are split, with a sign that changes across two surfaces through Γ. Of the orders that were searched, the best that isn't an altermagnet lies within 0.5 meV per Gd of it, which is too close to rank. That compares the best order of each sort on the structure and k-points of the search's rougher runs, and so leaves out what each gains by relaxing. An order that alternates from cell to cell is no altermagnet. For each of the 7 distinct ways to double the cell, the one that is most like this order was also run, with no atom moved from this order's own relaxed structure. The lowest of those, which alternates across the (010) planes, lies within 0.5 meV per Gd of it, which is too close to rank. The energy that is given for the best other order counts the lowest of the doubled cells too.", "The splittings leave out spin–orbit coupling, and are between each band and the same band of the other spin at its k-point. A mean splitting is over a mesh of 251 k-points that is skewed to keep off the planes where symmetry allows no splitting. The largest splitting found in the top 1 eV of the filled states is 0.047 eV, between −0.50 and −0.46 eV from the valence top, at a point near k = (0.33, 0.4, −0.2). Bands are paired in order of energy, which understates a splitting where they cross. Here k is in the reciprocal axes of the conventional cell.", "The remaining notes are on the crystal's structure and ground state.", "The magnetic order is undecided, since the lowest states are too close to rank with confidence.", "The gap depends on the order: in r²SCAN+rVV10 and on the same k-points, another state, with a net moment of 7.0 μB per formula unit, has a gap that is 0.05 eV narrower."]}, "run_times": {"this_property": ["r²SCAN+rVV10 single point with band energies (14 atoms, 96 k-points, bands at 125 k-points, spin-polarised): 1.9 min on 16 vCPUs (Intel Xeon).", "r²SCAN+rVV10 single point, 8 runs (spin-polarised): from 29 s to 96 s (both of those: 28 atoms, 48 k-points) on 16 vCPUs (Intel Xeon), summing to 6.7 min.", "Together these used 2.3 vCPU-hours."]}}